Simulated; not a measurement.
{"formula": "LuAu3", "space_group": "Pmmn", "property": "electric field gradients and quadrupole couplings", "method": {"name": "r²SCAN", "program": "dft", "known_error": "These runs use's own PAW data, which differ from the ground state's."}, "notes": ["The gradients are for atoms at rest. Vzz is the tensor's principal value of largest size. A coupling is the size of eQVzz/h, for the isotope's tabulated quadrupole moment Q (Stone, IAEA, INDC(NDS)-0833, 2021). A site's number counts its element's sites in the structure's order.", "Spin–orbit coupling is left out, which can move the gradients at and beside Lu and Au. In our tests it moved some heavy elements' by next to nothing, and Bi's in Bi₂Se₃ by over half."], "caution": "Some of these results are doubtful; see the notes after them.", "values": {"sites": {"Lu": {"Vzz_1e21_V_per_m2": 2.8, "asymmetry": 0.88, "isotope": "175Lu", "quadrupole_coupling_size_MHz": 236, "highest_NQR_line_MHz": 46.4}, "Au1": {"Vzz_1e21_V_per_m2": -11.9, "asymmetry": 0.47, "Vzz_axis": "along c", "isotope": "197Au", "quadrupole_coupling_size_MHz": 157, "highest_NQR_line_MHz": 81.4}, "Au2": {"Vzz_1e21_V_per_m2": 2.5, "asymmetry": 0.75, "Vzz_axis": "at 39° to its shortest bond (to Au)", "isotope": "197Au", "quadrupole_coupling_size_MHz": 33.1, "highest_NQR_line_MHz": 18.0}}}, "structure": {"origin_choice": 2, "cell": {"a": 4.955, "b": 6.046, "c": 5.081}, "sites": [["Lu", "2a", 0.25, 0.25, 0.1554], ["Au", "2b", 0.25, 0.75, 0.1626], ["Au", "4e", 0.25, 0.505, 0.6612]], "relaxed_in": "r²SCAN", "starting_structure": "a calculated one from the Materials Project"}, "ground_state": {"method": "r²SCAN", "program": "dft", "energy_above_hull_meV_per_atom": 0, "magnetic_order": "none"}, "notes_on_the_results": {"notes": ["By Löwdin's projections in the DFT code, Au1's d orbitals hold 9.65 electrons, and dxy + dx²−y² − (dxz + dyz)/2 − dz² is −0.01, with z along the axis of Vzz; Au2's d orbitals hold 9.66 electrons, and dxy + dx²−y² − (dxz + dyz)/2 − dz² is −0.01, with z along the axis of Vzz. These counts move charge from anions to cations, so they compare only between sites with like neighbours, and to about 0.03 electron. A positive imbalance makes Vzz more positive, but uneven p orbitals, which aren't counted, often outweigh it.", "The gradient at Au1 and Au2 is less sure than the known error says. Those of linear gold(I) were 11 to 38% too small, and those of square-planar gold(III) up to 1.9 mm/s off, most of all where the measured one is near zero.", "At Lu, a coarser mesh of k-points may change the gradient by up to a quarter, or by 0.04 × 10²¹ V/m² where it is small.", "Where the asymmetry is near 1, Vzz's sign and axis say little.", "The remaining notes are on the crystal's structure and ground state.", "Learned potentials relaxed some other structures of this formula and put them higher, and DFT didn't calculate them, so one may still be lower."]}, "run_times": {"this_property": ["r²SCAN single point with electric field gradients (8 atoms, 2,592 k-points): 4.2 min on 4 vCPUs (Intel Xeon).", "r²SCAN single point with electric field gradients on a coarser k-mesh as a check (8 atoms, 1,260 k-points): 51 s on 4 vCPUs (Intel Xeon).", "r²SCAN single point (8 atoms, 588 k-points): 38 s on 4 vCPUs (AMD EPYC).", "Together these used 23 vCPU-minutes."]}}